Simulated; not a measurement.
{"formula": "ZnMn(CO3)2", "space_group": "R-3", "property": "effective masses", "method": {"name": "r²SCAN+U without spin–orbit coupling or phonons, as the bare bands' conductivity masses, averaged over each edge's carriers at 300 K", "program": "The DFT code and BoltzTraP2 26.3.1"}, "notes": ["A carrier's mass is the harmonic mean over directions.", "The distance to the next band is the least at one k-point, among the states within 0.1 eV of the edge.", "The masses are averaged over magnetic domains.", "The moments are held in their order, which a real crystal may have lost at 300 K. Another order, even of nearly the same energy, can halve or double a heavy mass.", "These masses can depend strongly on the U, and with the same U two codes differed by a quarter in one of our tests. Real carriers in such a crystal may hop as small polarons, which are left out.", "The remaining notes are on the crystal's structure and ground state.", "In our tests on oxides of divalent Mn or Ni, the gap in r²SCAN with a U was mostly too narrow, by up to 1.8 eV.", "r²SCAN+U can choose the wrong magnetic order, or give one to a crystal that really has none."], "caution": "Some of these results are doubtful; see the notes after them.", "values": {"electron_mass_mₑ": 1.1, "electron_masses_by_direction_mₑ": {"in the ab plane": 0.79, "along c": 4.3}, "electron_density_of_states_mass_mₑ": 1.6, "effective_density_of_conduction_states_at_300_K_per_cm3": 5.3e+19, "distance_to_the_next_conduction_band_of_its_spin_eV": 0.36, "hole_mass_mₑ": 6.2, "hole_masses_by_direction_mₑ": {"in the ab plane": 4.6, "along c": 21}, "hole_density_of_states_mass_mₑ": 12, "effective_density_of_valence_states_at_300_K_per_cm3": 1e+21, "distance_to_the_next_valence_band_of_its_spin_eV": 0.04}, "structure": {"cell": {"a": 4.715, "c": 15.313}, "sites": [["Zn", "3a", 0, 0, 0], ["Mn", "3b", 0, 0, 0.5], ["C", "6c", 0, 0, 0.2531], ["O", "18f", 0.009, 0.2771, 0.7475]], "relaxed_in": "r²SCAN+U (U = 1.7 eV on Mn)", "starting_structure": "a calculated one from the Alexandria database"}, "ground_state": {"method": "r²SCAN+U", "program": "dft", "energy_above_hull_meV_per_atom": 1, "magnetic_order": "antiferromagnetic"}, "notes_on_the_results": {"notes": ["The magnetic cell is twice as large as the crystal's primitive cell. That folds the bands, so the next band can be the same one, brought from another wavevector."], "on_the_method": {"known_error": "We have no test on magnets or on bands as narrow as its holes', whose masses depend strongly on the functional and the U, and whose real carriers often hop as small polarons."}}, "run_times": {"this_property": ["r²SCAN+U single point with band energies, 6 runs (20 atoms, 256 k-points, spin-polarised): from 22 s (bands at 1 k-point) to 50 s (bands at 320 k-points) on 16 vCPUs (AMD EPYC), summing to 3.2 min.", "BoltzTraP2, band interpolation and Boltzmann transport (20 atoms, 8 bands, 664 irreducible k-points): 15 s on 4 vCPUs (AMD EPYC).", "Together these used 53 vCPU-minutes."]}}